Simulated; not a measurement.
{"formula": "MgNiCo3O8", "space_group": "R-3m", "property": "magnetic ground state among collinear orders", "method": {"name": "r²SCAN+U (U = 2.4 eV on Ni and 2.3 eV on Co)", "program": "dft", "known_error": "On oxides and halides with a U in our tests, it told rightly whether a magnet has a net moment or is an antiferromagnet in 158 of 184, missed measured ordered moments by 0.3 μB on average, and gave an order to 10 of 11 that really have none. Its competing phases and elements may have used one too. Put on one zero, their energies agreed within 0.13 meV per atom in nine of ten, but about one magnetic run in fifty ended in another state."}, "notes": ["The moments are spins alone, and a site's is that within a sphere whose radius is about 0.4 of its atom's shortest bond.", "A label such as O1 counts that element's sites, in the structure's order.", "In our tests on oxides, the gap in r²SCAN with a U missed measured ones by 0.5 eV on average, and was about as often too wide as too narrow."], "caution": "Some of these results are doubtful; see the notes after them.", "values": {"magnetic_order": "ferrimagnetic", "kind_of_order_is_decided_in_this_method": false, "net_moment_μB_per_formula_unit": 1.0, "magnetisation_T": 0.085, "site_moments_μB": {"Ni": -1.66, "Co": 1.03, "O1": -0.17, "O2": -0.05}, "list_of_orders": [{"order": "spins opposed in all of the Co–Ni pairs at 2.85 Å, all at 4.94 Å and none at 5.14 Å", "energy_meV_per_magnetic_atom": -27}, {"order": "the ground state's order (spins opposed in all of the Co–Ni pairs at 2.85 Å, all at 4.94 Å and all at 5.14 Å)", "energy_meV_per_magnetic_atom": -27}, {"order": "spins opposed in 2/3 of the Co–Ni pairs at 2.85 Å, 2/3 at 4.94 Å and 1/3 at 5.14 Å", "energy_meV_per_magnetic_atom": -26}, {"order": "spins opposed in 2/3 of the Co–Ni pairs at 2.85 Å, 2/3 at 4.94 Å and 2/3 at 5.14 Å", "energy_meV_per_magnetic_atom": -25}, {"order": "parallel spins", "energy_meV_per_magnetic_atom": 0}]}, "structure": {"cell": {"a": 5.692, "c": 14.594}, "sites": [["Mg", "3a", 0, 0, 0], ["Ni", "3b", 0, 0, 0.5], ["Co", "9d", 0.5, 0, 0.5], ["O", "6c", 0, 0, 0.2326], ["O", "18h", 0.1538, 0.8462, 0.0988]], "relaxed_in": "r²SCAN+U (U = 2.4 eV on Ni and 2.3 eV on Co)", "starting_structure": "a calculated one from the Materials Project"}, "ground_state": {"method": "r²SCAN+U", "program": "dft", "energy_above_hull_meV_per_atom": 107}, "notes_on_the_results": {"notes": ["By their coarse meshes of k-points, the list's energies can be several meV off.", "Another structure of this formula, one from the Materials Project in space group R3m, lies 28 meV per atom below the crystal.", "The magnetic order is undecided, since the lowest states are too close to rank with confidence. One of them has opposed spins and no net moment, and the values are for another. Spins are opposed in all of the Co–Ni pairs at 2.85 Å.", "No state is clearly lower than this one, of those found from 15 collinear starts. The list's distances and energies, per Ni or Co atom, are from rougher runs with fewer k-points, on the structure relaxed from parallel spins. With the two compared states relaxed and with the full k-points, this state lies 28 meV per Ni or Co atom below parallel spins. The order that is lowest in the list has no final run to set against this one, so the pattern of the opposed spins is in doubt. The list leaves out further states, from −23 up.", "The electrons with a U may settle in several states, and this is the lowest that a search found in this cell. A run that starts from free atoms' orbitals, with high parallel spins, ends instead in another insulating state. That lies 35 meV per atom above the lowest state that a search of the orbitals finds, with both on a starting guess that a learned potential had relaxed and DFT hadn't."]}}